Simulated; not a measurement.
{"formula": "In3O4F", "space_group": "Cc", "property": "refractive index and optical absorption", "method": {"name": "r²SCAN by independent particles, moved to HSE06's gap, without excitons, local fields, phonons or spin–orbit coupling", "program": "dft", "known_error": "In our tests on 54 crystals with direct gaps over 1.2 eV, it missed the refractive index measured below the gap by 3% on average, while Abbe numbers were about a quarter too high, and absorption near the edge was often only half the measured."}, "notes": ["The onsets share the error of HSE06's gap. In our tests on 31 oxides and halides of Zn, Cd, Ga, In, Ge, Sn or Sb, HSE06's gap was nearly always narrower than the measured one, by 0.55 eV on average.", "The remaining notes are on the crystal's structure and ground state.", "The gap of an oxide of Zn, Cd, In or tetravalent Sn in r²SCAN is often half the real one."], "values": {"refractive_index_at_long_wavelengths": 1.91, "electronic_permittivity": 3.65, "refractive_index_at_589_nm": 1.97, "refractive_index_at_589_nm_by_polarisation": {"perpendicular to the bc plane": 1.94, "along b": 1.98, "along c": 1.99}, "birefringence_at_long_wavelengths": 0.033, "birefringence_at_589_nm": 0.043, "abbe_number": null, "onset_of_direct_absorption_at_1_per_μm_eV": 2.99, "onset_above_band_gap_eV": 0.27, "onset_of_direct_absorption_at_10_per_μm_eV": 4.21, "direct_absorption_at_589_nm_per_μm": 0, "efficiency_of_an_ideal_solar_cell_0.5_μm_thick_by_direct_absorption_percent": 4.5}, "structure": {"cell": {"a": 11.121, "b": 5.526, "c": 7.474, "beta": 110.4}, "sites": [["In", "4a", 0, 0.004, 0], ["In", "4a", 0.1108, 0.4925, 0.2129], ["In", "4a", 0.3568, 0.0183, 0.2698], ["O", "4a", 0.0608, 0.3426, 0.4391], ["O", "4a", 0.1789, 0.1661, 0.1466], ["O", "4a", 0.4058, 0.1678, 0.5511], ["O", "4a", 0.4883, 0.3032, 0.2424], ["F", "4a", 0.298, 0.3435, 0.8416]], "relaxed_in": "r²SCAN", "starting_structure": "a calculated one from the Alexandria database"}, "ground_state": {"method": "r²SCAN", "program": "dft", "energy_above_hull_meV_per_atom": 84, "magnetic_order": "none"}, "notes_on_the_results": {"notes": ["Every transition is moved up by 0.93 eV, which makes the least direct gap 2.71 eV, as in HSE06. That is also its band gap.", "The transition across r²SCAN's least direct gap, at Γ, is weak: its Kane energy 2|p|²/m is 0.02 eV, as a mean over polarisations. The first transition at that point whose mean Kane energy is 1 eV or more lies 0.25 eV higher.", "Some polarisation reaches 1 per μm at 2.94 eV, and at 3.11 eV all of them do, a spread of 0.17 eV. The first polarisation lies at 3° from c and the last nearly perpendicular to the bc plane, 89° apart.", "Up to 10 eV, the mean ε₂, smoothed by 0.1 eV, has a peak of 3.5 at 9.5 eV.", "The mean index rises by 0.0543 from 656 to 486 nm, for an Abbe number of 17.9, which doesn't count, since the crystal absorbs at or near those wavelengths.", "Sunlight (AM1.5G) offers 3.9 mA/cm² above the band gap of 2.71 eV, of which a film 500 nm thick on a mirror, with no reflection at its front, absorbs 2.0. With only the radiative loss of a perfect absorber with that gap, a film's efficiency would be 4.5%."]}, "run_times": {"this_property": ["HSE06 single point with band energies (16 atoms, 48 k-points, bands at 5 k-points): 29 s on 16 vCPUs (AMD EPYC).", "r²SCAN single point with independent-particle optics (16 atoms, 72 k-points, 36-point k-mesh for the optics, 118 bands, k·p interpolation between the k-points): 61 s on 4 vCPUs (AMD EPYC).", "r²SCAN single point with independent-particle optics (16 atoms, 72 k-points, 1 k-point for the optics, 23 empty bands): 30 s on 4 vCPUs (AMD EPYC).", "Together these used 14 vCPU-minutes."]}}